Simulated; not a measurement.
{"formula": "LiCeTe2", "space_group": "R-3m", "property": "effective masses", "method": {"name": "r²SCAN+rVV10 without spin–orbit coupling or phonons, as the bare bands' conductivity masses, averaged over each edge's carriers at 300 K", "program": "The DFT code and BoltzTraP2 26.3.1", "known_error": "We have no test on magnets or on bands as narrow as its holes', whose masses depend strongly on the functional, and whose real carriers often hop as small polarons."}, "notes": ["A carrier's mass is the harmonic mean over directions.", "The distance to the next band is the least at one k-point, among the states within 0.1 eV of the edge.", "The masses are averaged over magnetic domains.", "Spin–orbit coupling on its heavy atoms can change the masses markedly.", "The moments are held in their order, which a real crystal may have lost at 300 K. Another order, even of nearly the same energy, can halve or double a heavy mass.", "Values are capped at 50 mₑ. A heavier mass is only rough, and the interpolation's noise can make it far too light.", "The remaining notes are on the crystal's structure and ground state.", "r²SCAN leaves the 4f electron of trivalent Ce at the Fermi level, which can make an insulator a metal. A partly filled 4f shell has several states in r²SCAN, and a calculation can end in one that is up to 0.1 eV per atom above the lowest.", "r²SCAN+rVV10 can choose the wrong magnetic order, or give one to a crystal that really has none."], "caution": "Some of these results are doubtful; see the notes after them.", "structure": {"cell": {"a": 4.495, "c": 21.1}, "sites": [["Li", "3a", 0, 0, 0], ["Ce", "3b", 0, 0, 0.5], ["Te", "6c", 0, 0, 0.2541]], "relaxed_in": "r²SCAN+rVV10", "starting_structure": "a calculated one from the Alexandria database"}, "values": {"electron_mass_mₑ": 1.3, "electron_masses_by_direction_mₑ": {"in the ab plane": 1.4, "along c": 1.1}, "electron_density_of_states_mass_mₑ": 2.0, "effective_density_of_conduction_states_at_300_K_per_cm3": 7.2e+19, "distance_to_the_next_conduction_band_of_its_spin_eV": 0.05, "hole_mass_mₑ": "over 50", "hole_masses_by_direction_mₑ": {"in the ab plane": "over 50", "along c": "over 50"}, "hole_density_of_states_mass_mₑ": 29, "effective_density_of_valence_states_at_300_K_per_cm3": 3.9e+21, "distance_to_the_next_valence_band_of_its_spin_eV": 0.63}, "ground_state": {"method": "r²SCAN+rVV10", "program": "dft", "energy_above_hull_meV_per_atom": 15, "magnetic_order": "antiferromagnetic"}, "notes_on_the_results": {"notes": ["Holes: 84 mₑ in the ab plane and 1100 along c, with a harmonic mean of 120. Their density-of-states mass, with all bands and valleys, is 29.0 mₑ. At the edge's own wavevector, the next band of its spin lies 1.50 eV lower. Among the states within 0.1 eV of the edge, that vertical distance falls to about 0.63 eV.", "HSE06 puts a band edge in another valley, so the masses may differ from these.", "The gap of these bands, 0.85 eV, is well under HSE06's, 1.66, so their edges may be other states than the real ones, or have other shapes.", "The conduction band may be cerium's 4f, which r²SCAN misplaces.", "The magnetic cell is twice as large as the crystal's primitive cell. That folds the bands, so the next band can be the same one, brought from another wavevector.", "The remaining notes are on the crystal's structure and ground state.", "Beside the open 4f shell of trivalent Ce, the gap in r²SCAN+rVV10 usually opens at the 4f levels, and one of this size was typically a third of HSE06's in our tests."]}, "run_times": {"this_property": ["r²SCAN+rVV10 single point with band energies, 6 runs (8 atoms, 196 k-points, spin-polarised): from 27 s (bands at 63 k-points) to 67 s (bands at 64 k-points) on 16 vCPUs, summing to 5.7 min.", "BoltzTraP2, band interpolation and Boltzmann transport (8 atoms, 12 bands, 640 irreducible k-points): 44 s on 4 vCPUs (Intel Xeon).", "Together these used 95 vCPU-minutes."]}}